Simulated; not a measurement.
{"formula": "ReTc", "space_group": "P-6m2", "property": "plasma frequency and Fermi velocity", "method": {"name": "r²SCAN", "program": "The DFT code and BoltzTraP2 26.3.1", "known_error": "In our tests on 28 metals, its plasma frequencies missed the measured ones by 13% in the median and were mostly too high, most of all in the magnets Fe and FeSn, at 1.7 and 2.6 times the measured."}, "notes": ["BoltzTraP2 interpolated the bands from 1188 irreducible k-points. The sums over the Fermi surface are at 300 K, without spin–orbit coupling. The plasma frequency is Drude's, unscreened. All electrons are taken to have one mean free path λ, which isn't calculated. Correlations that make electrons heavier are left out."], "values": {"plasma_frequency_eV": 7.37, "rms_fermi_velocity_1e5_m_per_s": 6.14, "resistivity_times_mean_free_path_1e-16_ohm_m2": 6.0, "lowest_plasma_frequency_eV": 7.23, "highest_plasma_frequency_eV": 7.65, "resistivity_times_mean_free_path_along_best_axis_1e-16_ohm_m2": 5.77, "resistivity_times_mean_free_path_along_worst_axis_1e-16_ohm_m2": 6.13}, "structure": {"cell": {"a": 2.746, "c": 4.429}, "sites": [["Re", "1a", 0, 0, 0], ["Tc", "1d", "1/3", "2/3", 0.5]], "relaxed_in": "r²SCAN", "starting_structure": "a calculated one from the Materials Project"}, "ground_state": {"method": "r²SCAN", "program": "dft", "energy_above_hull_meV_per_atom": 2, "magnetic_order": "none"}, "notes_on_the_results": {"notes": ["The plasma frequency is 7.23 eV in the ab plane and 7.65 along c, with a root mean square of 7.37. On their own k-mesh, these sums have 0.80 states per eV and atom at the Fermi level.", "The resistivity times λ is 6.13 × 10⁻¹⁶ Ω m² in the ab plane and 5.77 along c, with a harmonic mean of 6.00."]}, "run_times": {"this_property": ["r²SCAN single point with band energies, 5 runs (2 atoms, 1,764 k-points): from 6 s (bands at 320 k-points) to 17 s (bands at 1,188 k-points) on 4 vCPUs, summing to 49 s.", "BoltzTraP2, band interpolation and Boltzmann transport, 3 runs (2 atoms, 6 bands): from 8 s (488 irreducible k-points) to 18 s (1,188 irreducible k-points) on 4 vCPUs (AMD EPYC), summing to 36 s.", "Together these used 5.7 vCPU-minutes."]}}